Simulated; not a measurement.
{"step": "ZrCpCl3* + SiI3* → ZrCpCl2* + SiClI3*", "abbreviations": {"Cp": "cyclopentadienyl, C5H5"}, "face": "ZrSi₂(021)", "about": "Part of a network of reactions for the thermal atomic layer deposition of ZrSi2 on itself. The slab was cut from the crystal at rev-vdW-DF2's lattice (a = 3.698, b = 14.789, c = 3.674 Å), and is 8.9 Å thick, with its lowest 56% of atoms held and Si outermost. In rev-vdW-DF2 it had the lowest surface energy, by only 2.8%, of 36 endings of 9 low-index faces that aren't polar, each in its smallest cell, at chemical potentials midway between those of the film's equilibria with its two neighbouring solids. In rev-vdW-DF2's tests of this slab with Cl, CO and an adatom, a finer k-mesh than the energies' moved an energy of adsorption by up to 0.02 eV (1.3%), a wider cell (where the site was the same) by 0.03 eV (2.3%), and more held layers by 0.10 eV (7.1%), where the percentages are of those energies' mean size. By rev-vdW-DF2's static energies this ending would take up more Si even at the film's Si-poor limit, so a lone fragment here binds to a face that would probably be partly covered.", "method": "Plane-wave PAW DFT in our DFT code. rev-vdW-DF2 made the structures and vibrations, from starts that learned potentials proposed, and r²SCAN+rVV10, optB88-vdW and RPBE are single points on those structures. optB88-vdW is close kin to rev-vdW-DF2, so their agreement shows little, and RPBE has no dispersion, so it binds large fragments too weakly. A star marks what is adsorbed. Each fragment is alone in its cell on a clean face, where a film that grows is crowded and rough. Energies are electronic, with no zero-point energy unless they say so. The slab is Zr30Si60, with its lowest 50 atoms held, in a cell of 1.53 nm² by 27.5 Å, with a dipole correction. Its k-mesh is 2×2 shifted for structures and 2×2 shifted for energies, which are extrapolated from a Gaussian smearing of 0.2 eV. Each energy had a search for lower electronic states. rev-vdW-DF2's also tested for a magnet, and the other methods have spin only where it found one. Wavenumbers are with the slab held still, so by the reduced mass the stretch of a bond to one of its atoms is too low, by up to about half where that atom is much the lighter. Reactants and products are each at their lowest found, and apart, from runs that aren't among those timed here. For a metal complex that any cycle doses, a whole silane, H2, O2, O3 and N2O, that is only among the forms in which it lands from the gas. Atoms count as bonded within 1.22 times the sum of their covalent radii plus 0.1 Å, and hollows of different stacking aren't told apart.", "search": "The learned potential PET-MAD began 18 scans and 40 guesses with the bonds half made, and refined the lowest, which it also tried at 24 other places. Another learned potential climbed from 32 copies of the lowest tops. DFT tried 3 of the lowest paths, and a lower one may exist. Moves between sites and conformers are taken to be faster than the step. One calculator jumped between all these structures, which is the likely cause of any warning on its trajectory's energy.", "known_errors": ["Against 15 barriers of small molecules on Ru, Rh, Ir and NiAl, derived from measurements (three are those of functionals that match molecular beams, one of them RPBE), the mean absolute error was 0.41 eV (46% of the mean size) in rev-vdW-DF2, 0.50 (55%) in r²SCAN+rVV10, 0.35 (39%) in optB88-vdW and 0.16 (18%) in RPBE. On average rev-vdW-DF2 put the 7 from the gas 0.56 eV (77%) too low, the 5 splittings on the surface 0.29 eV (31%) too low and the 3 recombinations 0.28 eV (22%) too high. In rev-vdW-DF2, 29 differences between them of over 0.2 eV (0.87 on average) were 58% off, and 86% had the right sign. So rev-vdW-DF2 missed our pass mark (0.2 eV and 25%, with differences under 50% off and 85% right in sign). RPBE met it. Trends between faces are barely tested. No measured case had a halogen, a precursor or a large ligand, or was on Mo or a silicide.", "In all 26 whole reactions that were checked against tabulated enthalpies (of metal halides, carbonyls and RuO₄), all four methods put the way from the gaseous precursor to the film too far uphill, by a mean 1.6 to 1.9 eV a molecule (47% to 57% of the mean size). Their spread doesn't show this error, and how it's shared among the steps is unknown.", "A random 162 steps were searched again on PET-MAD alone, about three times as hard and from another seed. In rev-vdW-DF2 its top was over 0.1 eV lower (about 14% of a typical barrier) in 24, and that much higher in 11. Only 10 of the lower ones were converged saddles that lead to the products, and those were at most 0.5 eV lower.", "As a test of the program alone, VASP made r²SCAN+rVV10 single points on the same structures for 1099 steps of smaller fragments without spin. Its barriers differed from our DFT code's by a mean 0.004 eV (0.6% of their mean size), and by at most 0.03."], "outcome": "The top is a saddle that was converged on DFT's forces, with a negative curvature along its mode. DFT relaxations from its two sides gave the structures before and after it. Those could stop at 0.05 eV/Å, so either may be a shelf and no true minimum.", "top_above_the_reactants_eV": {"r²SCAN+rVV10": 1.13, "optB88-vdW": 1.03, "RPBE": 1.3}, "reaction_energy_eV": {"rev-vdW-DF2": 0.55, "r²SCAN+rVV10": 0.74, "optB88-vdW": 0.62, "RPBE": 0.69, "range": "0.19 eV, 29% of their mean size (0.19 eV without RPBE)", "signs": "agree"}, "rates": {"about": "By transition-state theory, at kT/h over the highest in free energy of the top and the two sides, with no tunnelling, diffusion or count of equivalent paths. Where two fragments meet, a constant is per site, and is to be multiplied by both coverages. The adsorbate's atoms vibrate harmonically on a rigid slab, with imaginary modes and those under 50 cm⁻¹ raised to that, which understates the entropy of what is loosely bound.", "°C": [200, 300, 400], "forward": {"rev-vdW-DF2_zero_point_change_to_the_top_eV": -0.01, "rev-vdW-DF2_prefactor_over_the_top_at_300_°C_per_s": "4.9e+11", "log10_rate_constant_per_s": {"rev-vdW-DF2": [0.6, 2.6, 3.9], "r²SCAN+rVV10": [-0.2, 1.9, 3.3], "optB88-vdW": [0.9, 2.8, 4.1], "RPBE": [-2.1, 0.4, 2.0], "range": [3.0, 2.4, 2.1], "range_without_RPBE": [1.1, 0.9, 0.8]}}, "backward": {"rev-vdW-DF2_zero_point_change_to_the_top_eV": 0.0, "rev-vdW-DF2_prefactor_over_the_top_at_300_°C_per_s": "3.1e+11", "log10_rate_constant_per_s": {"rev-vdW-DF2": [6.2, 7.1, 7.7], "r²SCAN+rVV10": [7.4, 8.1, 8.6], "optB88-vdW": [7.1, 7.9, 8.4], "RPBE": [5.0, 6.1, 6.9], "range": [2.4, 2.0, 1.7], "range_without_RPBE": [1.2, 1.0, 0.9]}}}, "in_rev-vdW-DF2": {"apart": {"ZrCpCl3*": "Zr to 2 Si and 2 Zr; Cl to 1 Zr (×2)", "SiI3*": "Si to 1 Si; I to 1 Zr (×2)", "ZrCpCl2*": "Zr to 3 Si and 3 Zr; Cl to 1 Zr (×2)", "SiClI3*": "I to 1 Zr (×3)"}, "along_the_path": {"before": {"eV_against_the_top_on_the_structures_mesh": -0.39, "parting_Zr1–Cl14_Å": 2.67, "forming_Cl14–Si16_Å": 3.23, "bonded": "Zr to 2 Si and 2 Zr; Cl to 1 Zr; Cl to 2 Zr; Si to 1 Si; I to 1 Zr"}, "top": {"eV_against_the_top_on_the_structures_mesh": 0.0, "parting_Zr1–Cl14_Å": 3.52, "forming_Cl14–Si16_Å": 2.3, "bonded": "Zr to 2 Si and 2 Zr; Cl to 1 Zr (×2); Si to 1 Si; I to 1 Si and 1 Zr"}, "after": {"eV_against_the_top_on_the_structures_mesh": -0.02, "parting_Zr1–Cl14_Å": 3.77, "forming_Cl14–Si16_Å": 2.21, "bonded": "Zr to 2 Si and 2 Zr; Cl to 1 Zr (×2); Si to 1 Si; I to 1 Si and 1 Zr"}}, "at_the_top": {"bonds_to_the_slab_Å": {"Zr1–Si(s)": [2.71, 2.88], "Zr1–Zr(s)": [3.61, 3.74], "Cl12–Zr(s)": [2.95], "Cl14–Zr(s)": [2.72], "Si16–Si(s)": [2.38], "I17–Zr(s)": [3.11], "I17–Si(s)": [3.13]}, "own_bonds_Å": {"Zr1–C2": 2.52, "Zr1–C4": 2.51, "C2–C4": 1.43, "Zr1–C6": 2.51, "C4–C6": 1.42, "Zr1–C8": 2.52, "C6–C8": 1.42, "Zr1–C10": 2.53, "C2–C10": 1.42, "C8–C10": 1.42, "Zr1–Cl12": 2.46, "Zr1–Cl13": 2.46, "Cl14–Si16": 2.3, "I15–Si16": 2.52, "Si16–I17": 2.79, "Si16–I18": 2.52}, "bader_charge_e": -0.63, "bader_charges_e": {"Zr1": 1.87, "C2": -0.16, "C4": -0.17, "C6": -0.14, "C8": -0.13, "C10": -0.15, "Cl12": -0.64, "Cl13": -0.6, "Cl14": -0.73, "I15": -0.42, "Si16": 1.08, "I17": -0.38, "I18": -0.39}, "work_function_eV": {"clean": 4.93, "with_it": 4.76}, "d_band_centre_of_the_bonded_atoms_when_clean_eV": 1.3, "largest_move_of_a_slab_atom_Å": 0.21, "wavenumbers_cm-1": "4 19 33 39 42 46 59 64 66 74 84 90 91 98 101 111 122 138 147 158 164 197 262 266 272 286 308 325 341 366 594 597 796 800 811 828 831 886 898 1003 1008 1051 1055 1119 1245 1352 1356 1420 1425 3116 3133 3140 3143 3155"}}, "notes": ["SiClI3* is taken as it lands from the gas, with no full bond from its Si to the slab. A form with one may be much lower, and may be the one in which it lands on another face.", "Whatever has over nine atoms other than H is in a wider cell than the rest. Each energy is taken against its own cell's clean slab."], "doubts": ["Some of these results are doubtful; see the notes after them."], "notes_on_the_results": {"doubts": ["On a rigid slab the saddle has no imaginary mode, so its lowest one is left out of the rates."]}, "run_times": ["a search for a fragment's poses with the learned potential PET-MAD (104 atoms): 1,144 s on 16 vCPUs (AMD EPYC).", "a search for a step's saddles with the learned potential PET-MAD (108 atoms): 2,048 s on 16 vCPUs (AMD EPYC).", "rev-vdW-DF2 search for a saddle and its ends in our DFT code, with the learned potential PET-MAD choosing the steps, 2 runs (108 atoms): 421 to 1,867 s each on 16 vCPUs (AMD EPYC, Intel Xeon).", "rev-vdW-DF2 relaxation of a slab in our DFT code (90 atoms): 52 s on 16 vCPUs (AMD EPYC).", "rev-vdW-DF2 single point on a slab in our DFT code, with a search for lower electronic states, 3 runs (90 to 108 atoms): 38 to 466 s each on 16 vCPUs (AMD EPYC, Intel Xeon).", "r²SCAN+rVV10 single point on a slab in our DFT code, with a search for lower electronic states, 2 runs (90 to 108 atoms): 129 to 346 s each on 16 vCPUs (AMD EPYC, Intel Xeon).", "optB88-vdW single point on a slab in our DFT code, with a search for lower electronic states, 2 runs (90 to 108 atoms): 42 s each on 16 vCPUs (AMD EPYC, Intel Xeon).", "RPBE single point on a slab in our DFT code, with a search for lower electronic states, 2 runs (90 to 108 atoms): 39 to 49 s each on 16 vCPUs (AMD EPYC, Intel Xeon).", "searches for saddles and their ends with a learned potential, and not DFT (108 atoms): 28 s on one shared H100.", "rev-vdW-DF2 force constants of an adsorbate by finite differences in our DFT code, 3 runs (108 atoms): 1,030 to 1,431 s each on 16 vCPUs (Intel Xeon)."]}